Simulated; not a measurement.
{"formula": "GeSi7", "space_group": "P-43m", "property": "point defect", "of": {"defect": "N on Ge's site"}, "method": {"name": "HSE06 supercell at one k-point, with the atoms held where r²SCAN left them after a search in PBEsol, and corrected for its size", "program": "VASP 6.6.1, with our DFT code for the band gap and the permittivities, and pydefect 0.10.1 for the correction", "known_error": "Twenty donors' levels were 0.13 eV from measured ones on average, but the eight deeper than 0.1 eV were 0.3 off and the worst 1.2."}, "notes": ["Charges from +1 to −1 were calculated, in a supercell of 48 atoms whose images lie 9.5 Å apart. There, at one mean-value k-point, away from Γ, VASP relaxed eight defect structures with PBEsol, and then, with r²SCAN, the best at each charge that the defect held. A relaxation stops, often at its first step in the second functional, once it is predicted to gain under 4 meV more in the first or 8 meV in the second, and that gain is counted. One that runs out of steps may have up to 50 meV left. The size correction (after Kumagai and Oba) uses a static permittivity of 12.0.", "Only the nearest neighbours are listed, so longer bonds may be left out."], "caution": "Some of these results are doubtful; see the notes after them.", "values": {"host_band_gap_eV": 0.97, "stable_charges": null, "transition_levels": [{"charges": "+1/-1", "above_valence_band_eV": null, "below_conduction_band_eV": null}]}, "structure": {"cell": {"a": 5.469}, "sites": [["Ge", "1a", 0, 0, 0], ["Si", "3c", 0, 0.5, 0.5], ["Si", "4e", 0.2525, 0.2525, 0.2525]], "relaxed_in": "r²SCAN", "starting_structure": "a calculated one from the Materials Project"}, "ground_state": {"method": "r²SCAN", "program": "our DFT code", "energy_above_hull_meV_per_atom": 4, "magnetic_order": "none"}, "notes_on_the_results": {"notes": ["VASP then ran HSE06 on three of the defect's structures and on the perfect cell, with the atoms held. Those are the states that were stable in r²SCAN or might become so, and the hybrid hasn't tested any other charge. The valence-band top is the perfect cell's highest level, moved by r²SCAN's step from its k-point to the true top, and the gap of 1.0 eV is HSE06's by our DFT code.", "A carrier is widely spread in the hybrid. In so small a cell its exchange with itself and the size correction then make its level too deep, so that isn't settled.", "As the Fermi level rises through the gap, the defect's charge seems to go from +1 to −1. (+1/−1) isn't settled, and came out 0.74 eV above the valence-band top and 0.23 eV below the conduction-band bottom. It takes more than one electron at once, but there the charge 0 lies 0.01 eV higher, so near that a negative U isn't shown.", "Counting from the valence-band top, the study from r²SCAN's energies, in the same gap, has (+1/0) at 0.77 eV; (0/−1) at 0.81 eV.", "At a charge of +1, it has 4 Si at 2.02 Å, where Ge had 4 Si at 2.39 Å. At a charge of −1, it has 3 Si at 1.84 Å, where Ge had 4 Si at 2.39 Å (of which 1 Si is now 3.02 Å away), and lies 0.7 Å off the site.", "At a charge of −1 a carrier has a wide orbital, which in so small a cell gains up to 0.13 eV too much by exchange with itself, so it may be bound that much less.", "At a charge of −1 the extra electrons spread widely from each of the search's usual starting structures that settled in PBEsol, whose conduction band lies too low. So three distorted starting structures were relaxed again at a k-point where that band lies 0.45 eV higher. The lowest structure that kept those electrons localised wasn't the best at that charge back at the usual k-point. A DX centre isn't ruled out.", "The remaining notes are on the crystal's structure and ground state.", "At its size, the gap in r²SCAN is typically 20 to 40% too narrow, by our tests, and can be under half the real one."]}, "run_times": {"this_property": ["Our DFT code, r²SCAN single point (8 atoms, 54 k-points): 7 s on 4 vCPUs (Intel Xeon Platinum 8259CL).", "Our DFT code, HSE06 single point with band energies (8 atoms, 5×5×5 k-mesh, bands at 1 k-point): 12 s on 16 vCPUs (AMD EPYC).", "Our DFT code, r²SCAN single point with band energies (8 atoms, 108 k-points, bands at 4 k-points): 5 s on 4 vCPUs (AMD EPYC).", "Our DFT code, r²SCAN DFPT Γ-point phonons, permittivity and Born charges with their ground state (8 atoms, 256 k-points, further k-points of its own for the field's response): 77 s on 4 vCPUs (Intel Xeon 6975P-C).", "pydefect, finite-size charge corrections, 10 runs: 2 s each on 4 vCPUs (AMD EPYC), summing to 20 s.", "Its runs, timed or not, include those on the perfect crystal, and the semilocal search for the defect's structures."]}}